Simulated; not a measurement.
{"formula": "Mn3Co", "space_group": "P4/mmm", "property": "relaxed structure and formation energy", "method": {"name": "r²SCAN", "program": "dft", "known_error": "On magnetic metals in our tests, it missed measured formation enthalpies by 0.08 eV per atom and volumes by 2% on average. Its competing phases and elements may have used any of our builds. Put on one zero, their energies agreed within 0.13 meV per atom in nine of ten, but about one magnetic run in fifty ended in another state."}, "notes": ["A learned potential took the relaxation's first steps, and DFT finished it. No distortion of lower symmetry was looked for, except any that an order of spins or orbitals brings, so the crystal may be unstable against one.", "The hull is built from a list of measured and predicted phases of these elements, in the same method. Most of those were relaxed by a learned potential and then loosely by DFT, which in a few left the potential's cell as it was.", "In our tests the cohesive energies of 22 transition metals missed by 0.4 eV per atom on average, and a compound carries its elements' errors in proportion.", "The states at the Fermi level are averaged over about 0.1 eV.", "A label such as Mn1 counts that element's sites, in the structure's order.", "The formation energy is relative to antiferromagnetic δ-Mn (lower in r²SCAN than its usual form) and ferromagnetic fcc Co (lower in r²SCAN than its usual form).", "r²SCAN puts the magnetic metals Cr, Fe and Co too low in energy beside many of their compounds, so one that has been made can seem unstable, most of all where that element is among its competing phases. In our tests, the formation energies of CoSb, Co₂P, Zr₂Co, HfCo₂, FeGe, FeSi and Cr₃Si lay about 0.1 to 0.2 eV per atom above measured ones, but those of Pt's alloys with Cr or Fe (CrPt₃, FePt, FePt₃ and Fe₃Pt) lay about as far below.", "r²SCAN can give a metal moments that are too large, or that the real one lacks, and can choose the wrong order.", "r²SCAN's large moments on Mn made several metals' volumes over 5% too large in our tests."], "caution": "Some of these results are doubtful; see the notes after them.", "structure": {"cell": {"a": 4.049, "c": 3.153}, "sites": [["Mn", "1a", 0, 0, 0], ["Mn", "2e", 0, 0.5, 0.5], ["Co", "1c", 0.5, 0.5, 0]], "relaxed_in": "r²SCAN", "before_relaxation": {"source": "a calculated one from the Open Quantum Materials Database", "space_group": "Pm-3m", "cell": {"a": 3.469}, "sites": [["Mn", "3c", 0, 0.5, 0.5], ["Co", "1a", 0, 0, 0]]}}, "values": {"formation_energy_eV_per_atom": -0.097, "energy_above_hull_meV_per_atom": 73, "cohesive_energy_eV_per_atom": 3.7, "band_gap_eV": 0.0, "states_at_fermi_level_per_eV_per_atom": 0.67, "unenhanced_sommerfeld_coefficient_mJ_per_K2_per_mol_of_atoms": 1.58, "density_g_per_cm3": 7.19, "volume_Å3_per_atom": 12.92, "magnetic_order": "ferrimagnetic", "kind_of_order_is_decided_in_this_method": true, "net_moment_μB_per_formula_unit": 4.71, "dimensions_of_bonding": 3, "is_polar": false, "nearest_neighbours_Å": {"Mn–Co": 2.57, "Mn–Mn": 2.57}, "neighbours": {"Mn1": "8 Mn at 2.57 Å and 4 Co at 2.86 Å", "Mn2": "8 Mn (4 at 2.57 and 4 at 2.86 Å) and 4 Co at 2.57 Å", "Co": "12 Mn (8 at 2.57 and 4 at 2.86 Å)"}, "shortest_distances_of_other_pairs_Å": {"Co–Co": 3.15}, "lowest_mixture_of_other_formulas": [{"formula": "Mn2Co", "space_group": "I4/mmm", "share_of_atoms": 0.75, "formation_energy_eV_per_atom": -0.227, "structure_is_from": "our own calculations"}, {"formula": "Mn", "share_of_atoms": 0.25}], "energy_above_that_mixture_meV_per_atom": 73}, "notes_on_the_results": {"notes": ["The crystal's relaxation moved far from the starting structure.", "The crystal's relaxation began in space group Pm-3m with 4 atoms in the primitive cell, and didn't keep that symmetry.", "Another structure of this formula, one from the Materials Project in space group Cmcm, lies 9 meV per atom below the crystal. That structure has a formation energy of −0.106 eV per atom and 12.9 Å³ per atom, and is listed with 8 atoms in its primitive cell. On its own mesh of k-points, that structure's gap is zero in r²SCAN.", "A non-collinear magnetic order, of which none was calculated, is likely to be lower."]}, "run_times": {"relaxation_and_ground_state": ["The learned potential PET-OMat, first guess at the structure, which DFT may not use (4 atoms): 10 s on 4 vCPUs (AMD EPYC).", "r²SCAN single point, 25 runs (spin-polarised): from 6 s (4 atoms, 686 k-points, light settings) to 48 s (8 atoms, 432 k-points, light settings) on 4 vCPUs (Intel Xeon), summing to 6.5 min.", "r²SCAN relaxation, 6 runs (4 atoms, spin-polarised): from 18 s (864 k-points, 9 steps) to 45 s (700 k-points, 10 steps) on 4 vCPUs (Intel Xeon), summing to 3.2 min.", "r²SCAN relaxation, 4 runs (spin-polarised): from 11 s (4 atoms, 3,456 k-points, 5 steps) to 30 s (8 atoms, 320 k-points, 9 steps) on 16 vCPUs (Intel Xeon), summing to 86 s.", "r²SCAN single point with band energies (4 atoms, 4,056 k-points, bands at 373 k-points, spin-polarised): 12 s on 16 vCPUs (Intel Xeon).", "Together these used 66 vCPU-minutes."]}}